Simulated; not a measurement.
{"property": "formation energy of a vacancy, by several methods", "host": "Ga2O3", "host_structure": "β-phase", "defect": "neutral vacancy of O, on that one of its 3 unlike sites whose bonds in r²SCAN's perfect crystal are about Ga 1.84, Ga 1.84, Ga 1.94 Å", "charge": 0, "unpaired_electrons": 0, "definition": "The energy to take one atom of O out of the crystal and into half a free O₂ molecule in its triplet, which each method calculates in a box of 11 Å at Γ, with no empirical correction. The vacancy was relaxed from one slightly shaken start, and no other form or spin was sought. The neutral state needn't be the stable one.", "in_every_method": "The structures are r²SCAN's, in fixed supercells on the host's r²SCAN lattice, and the other methods' values are at those. A method shares the doubts of those that it builds on. There is no zero-point, thermal or spin–orbit term, and the two functionals have no added dispersion term. The values are for supercells with no spin polarisation, and a state with opposite moments on two parts of the defect can be lower.", "check_against_measurements": "The measured energies are few and unsure, and were converted to these references. Those of O vacancies are in MgO, SrO, BaO, Cu₂O and ThO₂, where ThO₂'s is of an ionised vacancy, and the methods agree far better with each other than with MgO's, BaO's and ThO₂'s. Those of F centres are in CsCl, CsBr and CsI.", "methods": [{"method": "r²SCAN", "program": "dft", "how": "Plane-wave PAW DFT at 520 eV, in 240 sites. The structures were relaxed with one mean-value k-point, and the value is from single points with 2×2×2 k-points.", "known_error": "It missed 5 measured O vacancies by 0.98 eV on average (at worst 1.89 too low), and 3 F centres by 0.27.", "formation_energy_eV": 4.34}, {"method": "HSE06", "program": "dft", "how": "r²SCAN's value, plus the change from r²SCAN to HSE06 in self-consistent single points, in 90 sites at 520 eV with 2×2×2 k-points.", "known_error": "It missed 5 measured O vacancies by 1.25 eV on average (at worst 2.31 too low), and 3 F centres by 0.53.", "formation_energy_eV": 4.15}, {"method": "RPA+ on r²SCAN's orbitals", "program": "dft", "how": "r²SCAN's value, plus the change from r²SCAN to exact exchange with random-phase correlation and a local short-range correction, evaluated once on r²SCAN's orbitals. That is for the whole cell of 90 sites at 500 eV, without the cores' correlation, at the one k-point (½, ½, 0).", "known_error": "It missed 5 measured O vacancies by 0.90 eV on average (at worst 1.82 too low), and 3 F centres by 0.13.", "formation_energy_eV": 4.57, "each_run_with_its_scf": ["25.8 minutes on 32 vCPUs, with 24 GiB", "21.0 minutes on 32 vCPUs, with 23 GiB", "0.5 minutes on 32 vCPUs, with 3 GiB"]}, {"method": "RPA+ on HSE06's orbitals", "program": "dft", "how": "HSE06's value, plus the change from HSE06 to exact exchange with random-phase correlation and a local short-range correction, evaluated once on HSE06's orbitals. That is for the whole cell of 90 sites at 500 eV, without the cores' correlation, at the one k-point (½, ½, 0).", "known_error": "It missed 5 measured O vacancies by 0.86 eV on average (at worst 1.76 too low), and 3 F centres by 0.12.", "formation_energy_eV": 4.6, "each_run_with_its_scf": ["26.4 minutes on 32 vCPUs, with 34 GiB", "29.1 minutes on 32 vCPUs, with 33 GiB", "1.1 minutes on 32 vCPUs, with 3 GiB"]}, {"method": "CCSD(T) embedded in RPA+", "program": "dft", "how": "The value in RPA+ on HSE06's orbitals, plus the change when coupled cluster with singles, doubles and perturbative triples replaces it for 62 electrons on and around 4 O and 3 Ga in the perfect crystal, and for the same region with its defect, in the same cell and at the same k-point. It keeps about 8 to 11 virtual natural orbitals for each occupied one, with an MP2 correction for more. The rest of the crystal stays in RPA+. The molecule is wholly in CCSD(T).", "known_error": "It missed 5 measured O vacancies by 0.84 eV on average (at worst 1.71 too low), and 3 F centres by 0.05. More virtual orbitals raised MgO's by 0.03 eV, but a Schottky pair's in NaCl by 0.27. No larger region was tried, and it could move a value by tenths of an eV.", "formation_energy_eV": 4.82, "each_run_with_its_scf_and_rpa": ["63.1 minutes on 32 vCPUs, with 36 GiB", "59.2 minutes on 32 vCPUs, with 33 GiB", "1.1 minutes on 32 vCPUs, with 3 GiB", "3.3 minutes on 32 vCPUs, with 8 GiB"]}], "warnings_in_those_runs": {"correlation_precision": "With these settings, the correlated method runs partly below double precision."}, "structures": {"about": "r²SCAN's places in the smaller cell, in Å, of the atoms near the change, in the perfect crystal and then with each defect. A star marks CCSD(T)'s region.", "unit_cell_ang": [[0.0, 3.039, 0.0], [-1.386, 0.0, 5.64], [6.127, -1.519, 0.0]], "supercell_ang": [[0.0, -9.117, 0.0], [7.513, -4.558, -5.64], [10.869, 0.0, 5.64]], "atoms": ["O* 0.00 0.00 0.00 → absent", "Ga* -0.99 1.52 -0.29 → -0.92 1.28 -0.27", "Ga* -0.99 -1.52 -0.29 → -0.92 -1.29 -0.27", "Ga* 1.91 0.00 0.33 → 2.05 0.00 0.36", "O* -0.58 0.00 2.75 → -0.58 0.00 2.68", "O* 2.26 -1.52 -0.83 → 2.19 -1.49 -0.83", "O* 2.26 1.52 -0.83 → 2.20 1.48 -0.83", "O 1.74 1.52 1.73 → 1.74 1.48 1.72", "O 1.74 -1.52 1.73 → 1.74 -1.48 1.72", "O -1.46 1.52 -2.06 → -1.45 1.51 -2.06", "O -1.46 -1.52 -2.06 → -1.45 -1.51 -2.05", "O 0.00 3.04 0.00 → -0.04 2.96 0.00", "O -2.33 1.52 1.02 → -2.33 1.51 1.02", "O -2.33 -1.52 1.02 → -2.33 -1.52 1.02", "O 0.00 -3.04 0.00 → -0.04 -2.97 0.00", "O 0.80 0.00 -2.89 → 0.79 0.00 -2.88"]}, "run_times": ["r²SCAN relaxation of the crystal, in the DFT code (10 atoms): 24 s on 16 vCPUs (AMD EPYC).", "r²SCAN relaxation, in the DFT code, 3 runs (2 to 239 atoms): 8 to 99 s each on 16 vCPUs (AMD EPYC).", "r²SCAN single point, in the DFT code, 5 runs (2 to 240 atoms): 11 to 146 s each on 16 vCPUs (AMD EPYC).", "HSE06 single point, in the DFT code, 3 runs (2 to 90 atoms): 15 to 144 s each on 16 vCPUs (AMD EPYC).", "RPA+ single point on r²SCAN's orbitals, in the DFT code, 2 runs (89 to 90 atoms): 1,259 to 1,551 s each on 32 vCPUs (AMD EPYC).", "RPA+ single point, in the DFT code, 2 runs (2 atoms): 34 to 67 s each on 32 vCPUs (Intel Xeon).", "RPA+ single point on HSE06's orbitals, in the DFT code, 2 runs (89 to 90 atoms): 1,586 to 1,750 s each on 32 vCPUs (AMD EPYC).", "CCSD(T) within RPA+ single point on HSE06's orbitals, in the DFT code, 2 runs (89 to 90 atoms): 3,552 to 3,786 s each on 32 vCPUs (AMD EPYC).", "CCSD(T) within RPA+ single point, in the DFT code (2 atoms): 201 s on 32 vCPUs (Intel Xeon)."]}